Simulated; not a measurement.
{"formula": "NaFeO2", "space_group": "P4_12_12", "property": "infrared spectrum", "method": {"name": "r²SCAN+U (U = 2.5 eV on Fe), from the harmonic vibrations at Γ and the Born charges, with those charges from Berry phases, and with the electronic permittivity in HSE06", "program": "dft", "known_error": "In our tests of r²SCAN on 200 measured infrared and Raman lines of 41 crystals, half of the frequencies were within 1.6% and nine in ten within 7%, soft ones worst, but no intensity was compared with a measurement; none of those tests was on a magnet."}, "notes": ["In our tests HSE06's electronic permittivity was 5% below the measured one in MnO, and 7 to 25% below PBEsol+U's in four oxides.", "By symmetry, the optical modes are 5A1 + 7B1 + 5B2, seen in Raman spectra alone; 6A2, seen in infrared spectra alone; and 11E, seen in both Raman and infrared spectra.", "Only a few kinds of bond are examined in naming a mode's motion, so it may also stretch others.", "The lines are at their harmonic, transverse frequencies. Stability away from Γ wasn't calculated. Intensities are areas, averaged over directions and for a mole of the formula as it's written. A relative one has the largest as 100, and is null where symmetry forbids the line. Brackets give the direction of the field that is absorbed. Only the main shares of the kinetic energy are given.", "The remaining notes are on the crystal's structure and ground state.", "A real form can lie above another if it is made at high pressure or temperature. DFT can also misrank two forms, as r²SCAN puts rutile above anatase, and hcp Co above bcc.", "In our tests on oxides, the gap in r²SCAN with a U missed measured ones by 0.5 eV on average, and was about as often too wide as too narrow.", "r²SCAN+U can choose the wrong magnetic order, or give one to a crystal that really has none."], "values": {"infrared_active_lines": 17, "strongest_line_cm-1": 637, "its_intensity_km_per_mol": 1031, "total_intensity_km_per_mol": 2264, "highest_polar_longitudinal_frequency_cm-1": 756, "lines": [{"frequency_cm-1": 54, "symmetry": "B1", "relative_intensity": null, "raman_active": true, "kinetic_energy": "Na 51%, O 27%, Fe 22%"}, {"frequency_cm-1": 110, "symmetry": "E (⊥ c)", "relative_intensity": 0, "raman_active": true, "kinetic_energy": "Fe 38%, O 34%, Na 27%"}, {"frequency_cm-1": 129, "symmetry": "B1", "relative_intensity": null, "raman_active": true, "kinetic_energy": "Fe 43%, Na 33%, O 24%"}, {"frequency_cm-1": 148, "symmetry": "A2 (∥ c)", "relative_intensity": 0, "raman_active": false, "kinetic_energy": "Na 61%, Fe 26%"}, {"frequency_cm-1": 150, "symmetry": "E (⊥ c)", "relative_intensity": 5, "raman_active": true, "kinetic_energy": "Na 87%"}, {"frequency_cm-1": 156, "symmetry": "A1", "relative_intensity": null, "raman_active": true, "kinetic_energy": "Fe 68%, O 19%"}, {"frequency_cm-1": 159, "symmetry": "B1", "relative_intensity": null, "raman_active": true, "kinetic_energy": "O 66%, Na 33%"}, {"frequency_cm-1": 165, "symmetry": "B2", "relative_intensity": null, "raman_active": true, "kinetic_energy": "Na 35%, O 33%, Fe 32%"}, {"frequency_cm-1": 189, "symmetry": "A2 (∥ c)", "relative_intensity": 0, "raman_active": false, "kinetic_energy": "Na 51%, Fe 26%, O 24%"}, {"frequency_cm-1": 198, "symmetry": "A1", "relative_intensity": null, "raman_active": true, "kinetic_energy": "Na 79%"}, {"frequency_cm-1": 210, "symmetry": "B1", "relative_intensity": null, "raman_active": true, "kinetic_energy": "Fe 53%, O 26%, Na 21%"}, {"frequency_cm-1": 225, "symmetry": "E (⊥ c)", "relative_intensity": 3, "raman_active": true, "kinetic_energy": "Na 74%, O 17%"}, {"frequency_cm-1": 239, "symmetry": "E (⊥ c)", "relative_intensity": 2, "raman_active": true, "kinetic_energy": "O 69%, Na 27%"}, {"frequency_cm-1": 244, "symmetry": "B2", "relative_intensity": null, "raman_active": true, "kinetic_energy": "Na 49%, O 48%"}, {"frequency_cm-1": 252, "symmetry": "E (⊥ c)", "relative_intensity": 2, "raman_active": true, "kinetic_energy": "Fe 52%, O 39%"}, {"frequency_cm-1": 271, "symmetry": "A2 (∥ c)", "relative_intensity": 4, "raman_active": false, "kinetic_energy": "Na 63%, O 21%, Fe 16%"}, {"frequency_cm-1": 281, "symmetry": "B1", "relative_intensity": null, "raman_active": true, "kinetic_energy": "Na 60%, Fe 26%"}, {"frequency_cm-1": 283, "symmetry": "E (⊥ c)", "relative_intensity": 0, "raman_active": true, "kinetic_energy": "Na 41%, Fe 36%, O 23%"}, {"frequency_cm-1": 298, "symmetry": "A1", "relative_intensity": null, "raman_active": true, "kinetic_energy": "O 90%"}, {"frequency_cm-1": 299, "symmetry": "E (⊥ c)", "relative_intensity": 12, "raman_active": true, "kinetic_energy": "O 62%, Fe 26%"}, {"frequency_cm-1": 320, "symmetry": "A2 (∥ c)", "relative_intensity": 1, "raman_active": false, "kinetic_energy": "O 65%, Fe 31%"}, {"frequency_cm-1": 340, "symmetry": "B2", "relative_intensity": null, "raman_active": true, "kinetic_energy": "O 59%, Fe 25%, Na 16%"}, {"frequency_cm-1": 412, "symmetry": "E (⊥ c)", "relative_intensity": 24, "raman_active": true, "kinetic_energy": "O 76%, Fe 20%"}, {"frequency_cm-1": 419, "symmetry": "A1", "relative_intensity": null, "raman_active": true, "kinetic_energy": "O 97%"}, {"frequency_cm-1": 446, "symmetry": "B1", "relative_intensity": null, "raman_active": true, "kinetic_energy": "O 57%, Fe 41%", "motion": "stretches Fe–O"}, {"frequency_cm-1": 465, "symmetry": "B2", "relative_intensity": null, "raman_active": true, "kinetic_energy": "O 61%, Fe 39%", "motion": "stretches Fe–O"}, {"frequency_cm-1": 472, "symmetry": "A2 (∥ c)", "relative_intensity": 15, "raman_active": false, "kinetic_energy": "O 64%, Fe 35%", "motion": "stretches Fe–O"}, {"frequency_cm-1": 497, "symmetry": "E (⊥ c)", "relative_intensity": 0, "raman_active": true, "kinetic_energy": "O 67%, Fe 33%", "motion": "stretches Fe–O"}, {"frequency_cm-1": 619, "symmetry": "A2 (∥ c)", "relative_intensity": 51, "raman_active": false, "kinetic_energy": "O 84%, Fe 16%", "motion": "stretches Fe–O"}, {"frequency_cm-1": 633, "symmetry": "B1", "relative_intensity": null, "raman_active": true, "kinetic_energy": "O 85%", "motion": "stretches Fe–O"}, {"frequency_cm-1": 635, "symmetry": "A1", "relative_intensity": null, "raman_active": true, "kinetic_energy": "O 85%, Fe 15%", "motion": "stretches Fe–O"}, {"frequency_cm-1": 637, "symmetry": "E (⊥ c)", "relative_intensity": 100, "raman_active": true, "kinetic_energy": "O 86%", "motion": "stretches Fe–O"}, {"frequency_cm-1": 731, "symmetry": "E (⊥ c)", "relative_intensity": 1, "raman_active": true, "kinetic_energy": "O 91%", "motion": "stretches Fe–O"}, {"frequency_cm-1": 740, "symmetry": "B2", "relative_intensity": null, "raman_active": true, "kinetic_energy": "O 100%", "motion": "stretches Fe–O"}]}, "structure": {"cell": {"a": 5.562, "c": 7.185}, "sites": [["Na", "4a", 0.198, 0.198, 0], ["Fe", "4a", 0.8141, 0.8141, 0], ["O", "8b", 0.1464, 0.7783, 0.9636]], "relaxed_in": "r²SCAN+U (U = 2.5 eV on Fe)", "starting_structure": "a calculated one from the Materials Project"}, "ground_state": {"method": "r²SCAN+U", "program": "dft", "energy_above_hull_meV_per_atom": 10, "magnetic_order": "antiferromagnetic"}, "notes_on_the_results": {"notes": ["The Born charges, as means over directions and each element's atoms, are 1.06 for Na, 2.78 for Fe and −1.92 for O. A line's dipole needn't follow from the mean Born charges, since their principal values run from −3.30 to −1.08 for O.", "The remaining notes are on the crystal's structure and ground state.", "The crystal lies 10 meV per atom above another structure of this formula, one from the Materials Project in space group R-3m."]}, "run_times": {"this_property": ["r²SCAN+U finite-difference Γ-point phonons with their ground state (16 atoms, 36 k-points, spin-polarised): 1.7 min on 16 vCPUs (AMD EPYC).", "r²SCAN+U single point with Berry-phase polarisation (16 atoms, 4×4×4 k-mesh, spin-polarised): 35 s on 4 vCPUs (Intel Xeon).", "r²SCAN+U single point with Berry-phase polarisation, 12 runs (16 atoms, 4×4×4 k-mesh, spin-polarised): 9 to 31 s each on 16 vCPUs, summing to 3.5 min.", "HSE06 single point (16 atoms, 18 k-points, spin-polarised): 52 s on 16 vCPUs (Intel Xeon).", "HSE06 DFPT permittivity and Born charges with their ground state (16 atoms, 18 k-points, further k-points of its own for the field's response, spin-polarised): 11 min on 16 vCPUs (Intel Xeon).", "Together these used 4.5 vCPU-hours."]}}